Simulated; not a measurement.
{"formula": "VMo2S4", "space_group": "C2/m", "property": "phonon spectrum", "method": {"name": "harmonic phonons by finite displacements in r²SCAN", "program": "Our DFT code for the forces and phonopy 4.13 for the dynamical matrices, with our own scripts for the force constants, their interpolation and the sums", "known_error": "In our tests of r²SCAN, 11 of 136 crystals with a measured structure had an imaginary mode, and in 7 crystals whose lowest mode was at 20i to 73i cm⁻¹, VASP's lay within 9 cm⁻¹ of it. Those tests had phonopy's usual interpolation, and not this one, which hasn't been tested against measurement. It's least sure for the softest sound waves, which it can make too stiff or too soft, above all in layers, chains or molecules."}, "notes": ["The force constants are from frozen waves at 8 distinct wavevectors, on a superlattice that is at least 6 Å across.", "Its magnetic state has less symmetry than its space group, as has any distortion that comes with it, which can split modes, and where it makes two kinds of one named point, the softer is listed.", "The zone's boundary is listed only where a wave doubles the cell.", "r²SCAN can invent an imaginary mode in a magnetic metal: in our test it gave a stable ferromagnet (hcp Co) a large one, in two programs.", "The k-points can move a metal's low modes far: in our tests a denser mesh raised one by half in one metal, and made a large imaginary one real in another.", "A negative frequency is an imaginary one.", "Wavevectors q are in the reciprocal axes of the conventional cell.", "The remaining notes are on the crystal's structure and ground state.", "r²SCAN can choose the wrong magnetic order, or give one to a crystal that really has none."], "caution": "Some of these results are doubtful; see the notes after them.", "values": {"has_imaginary_modes": true, "most_imaginary_frequency_cm-1": -116, "most_imaginary_at": "q = (1/2, 1/2, 1/2)", "highest_frequency_cm-1": 429, "optical_frequencies_at_gamma_cm-1": [174, 174, 181, 184, 221, 237, 246, 276, 285, 288, 332, 334, 339, 351, 354, 367, 406, 421], "frequencies_at_zone_boundary_cm-1": {"q = (1/2, 1/2, 1/2)": [-116, -47, 148, 165, 169, 186, 200, 206, 217, 254, 262, 296, 308, 312, 327, 345, 356, 367, 368, 396, 404], "q = (1/2, 1/2, 0)": [-103, 13, 129, 170, 176, 178, 195, 195, 215, 258, 260, 298, 312, 327, 330, 336, 349, 365, 366, 391, 399], "q = (1, 0, 0)": [77, 89, 106, 133, 159, 169, 181, 223, 233, 259, 270, 278, 299, 321, 344, 347, 349, 352, 360, 403, 429], "q = (1, 0, 1/2)": [77, 82, 133, 152, 154, 166, 175, 198, 226, 266, 270, 272, 300, 332, 339, 341, 346, 360, 363, 403, 424], "q = (0, 0, 1/2)": [96, 105, 106, 129, 153, 163, 188, 202, 230, 263, 278, 282, 285, 318, 338, 342, 347, 356, 376, 405, 418]}, "dispersion_cm-1": {"(ζ, 0, 0)": {"ζ = 0": [0, 0, 0, 174, 174, 181, 184, 221, 237, 246, 276, 285, 288, 332, 334, 339, 351, 354, 367, 406, 421], "ζ = 1/4*": [28, 28, 36, 171, 173, 180, 181, 221, 237, 247, 275, 284, 291, 328, 338, 340, 351, 353, 366, 405, 422], "ζ = 1/2*": [53, 55, 70, 159, 168, 177, 180, 222, 236, 251, 272, 283, 295, 324, 341, 343, 350, 352, 364, 404, 426], "ζ = 3/4*": [70, 78, 96, 143, 162, 172, 181, 222, 234, 256, 270, 280, 298, 322, 343, 345, 349, 352, 361, 403, 428], "ζ = 1": [77, 89, 106, 133, 159, 169, 181, 223, 233, 259, 270, 278, 299, 321, 344, 347, 349, 352, 360, 403, 429]}, "(0, ζ, 0)": {"ζ = 0": [0, 0, 0, 174, 174, 181, 184, 221, 237, 246, 276, 285, 288, 332, 334, 339, 351, 354, 367, 406, 421], "ζ = 1/4*": [55, 90, 105, 148, 171, 184, 186, 214, 233, 242, 265, 287, 303, 327, 333, 337, 350, 359, 365, 397, 408], "ζ = 1/2*": [-99, 29, 139, 153, 178, 189, 194, 198, 215, 256, 262, 300, 308, 326, 331, 340, 346, 364, 368, 390, 400], "ζ = 3/4*": [46, 110, 126, 144, 149, 168, 178, 225, 226, 262, 267, 299, 308, 322, 332, 333, 343, 357, 364, 391, 417], "ζ = 1": [77, 89, 106, 133, 159, 169, 181, 223, 233, 259, 270, 278, 299, 321, 344, 347, 349, 352, 360, 403, 429]}, "(0, 0, ζ)": {"ζ = 0": [0, 0, 0, 174, 174, 181, 184, 221, 237, 246, 276, 285, 288, 332, 334, 339, 351, 354, 367, 406, 421], "ζ = 1/8*": [28, 31, 50, 162, 169, 183, 187, 220, 234, 249, 276, 284, 288, 332, 334, 339, 350, 354, 368, 405, 420], "ζ = 1/4*": [55, 61, 95, 143, 157, 181, 186, 218, 230, 255, 277, 283, 287, 327, 336, 341, 349, 354, 372, 405, 419], "ζ = 3/8*": [79, 88, 118, 138, 141, 170, 187, 210, 230, 261, 278, 283, 286, 321, 337, 342, 347, 355, 375, 405, 418], "ζ = 1/2": [96, 105, 106, 129, 153, 163, 188, 202, 230, 263, 278, 282, 285, 318, 338, 342, 347, 356, 376, 405, 418]}}, "density_of_states": {"bin_width_cm-1": 25, "percent_of_modes": [0, 1, 2, 3, 3, 5, 9, 8, 7, 3, 9, 6, 7, 14, 11, 4, 6, 0], "percent_imaginary": 2.3}, "mean_frequency_cm-1": null, "zero_point_energy_meV_per_atom": null, "vibrational_entropy_J_per_K_mol_atoms": null, "isochoric_heat_capacity_J_per_K_mol_atoms": null}, "structure": {"cell": {"a": 13.027, "b": 3.256, "c": 5.961, "beta": 113.74}, "sites": [["V", "2a", 0, 0, 0], ["Mo", "4i", 0.2571, 0, 0.3153], ["S", "4i", 0.1087, 0, 0.4484], ["S", "4i", 0.3616, 0, 0.0229]], "relaxed_in": "r²SCAN", "starting_structure": "a measured one from the Crystallography Open Database"}, "ground_state": {"method": "r²SCAN", "program": "our DFT code", "energy_above_hull_meV_per_atom": 21, "magnetic_order": "antiferromagnetic"}, "notes_on_the_results": {"notes": ["For the interpolation, each force constant is shared among its pair's periodic images, with weights that fall as the seventh power of their distance, and the shares are then adjusted to meet Born and Huang's conditions of rotational invariance and zero stress. That leaves the modes at the superlattice's own wavevectors as they were calculated.", "With so small a gap the electrons are smeared by 0.15 eV, as a metal's are, which can put some of them across it.", "The band gap in r²SCAN is too small for Born charges, so the LO–TO splitting is left out near Γ, and the top of each band of modes may be too low. So may the highest frequency, and any gap between the bands may be too wide or not be real.", "There are imaginary modes at 4 of the 8 wavevectors that were calculated. The lowest calculated mode is 116i cm⁻¹ at q = (1/2, 1/2, 1/2). It has 83% of its kinetic energy on Mo and 15% on S, and moves the atoms mostly along b. Mo moves furthest. So the crystal, as calculated, would distort at 0 K, unless zero-point motion prevents it. Heat can make such a structure stable, which harmonic phonons can't show.", "The sums over the modes don't count as values, since they need every mode to be real. With every imaginary mode, which is 2.3% of all, taken as a real one of the same size, the sums over the zone give a mean frequency of 256 cm⁻¹, a zero-point energy of 47.6 meV per atom, and at 298 K an entropy of 24.3 and a heat capacity of 21.7 J/(K·mol of atoms). The lowest gap in the spectrum runs from 377 to 387 cm⁻¹.", "It's calculated as a metal, without LO–TO splitting, so if the real crystal has a gap, the top of each band of modes may be too low.", "The forces are those of its calculated antiferromagnetic order at 0 K.", "The dispersion's lines are in the reciprocal axes of the conventional cell, and run from Γ up to the wave that doubles the primitive cell. A point with * is interpolated, which is least sure for the lowest branches, and can make a real mode imaginary, or an imaginary one real. On a superlattice under 10 Å across, a low mode with * can be off by half or more, as one was in our test of HfVGe. The moments make some equivalent directions unlike. Each line is only one of those, and its indices don't say which. Without the LO–TO splitting, its longitudinal modes may be too low at ζ = 0, and any interpolated point is less sure.", "The remaining notes are on the crystal's structure and ground state.", "In its magnetic order, a distortion strains the crystal by up to 0.2%, which is averaged out in the structure that is given.", "Calculated moments can open a gap as narrow as this crystal's in one that is really a metal, as r²SCAN's do in TaSe₂, though a real gap may also be wider."]}, "run_times": {"this_property": ["Our DFT code, r²SCAN single point, 109 runs (spin-polarised): from 42 s (14 atoms, 480 k-points) to 3.5 min (28 atoms, 240 k-points) on 16 vCPUs (AMD EPYC), summing to 3.2 h.", "phonopy, phonon spectrum and thermal properties from given force constants (7 atoms): 2 s on 4 vCPUs (AMD EPYC).", "phonopy, phonon spectrum and thermal properties from given force constants (7 atoms): 3 s on 1 vCPU (Intel Xeon).", "phonopy, phonon density of states from given force constants (7 atoms): 1 s on 1 vCPU (Intel Xeon).", "phonopy, phonon dispersion from given force constants (7 atoms): 1 s on 1 vCPU (Intel Xeon).", "Together these used 51 vCPU-hours."]}}